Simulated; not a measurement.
{"material": "amorphous SiO₂/largely crystalline HfO₂ with an oxide layer of 75% Ti and 25% C", "family": "dipole layers between amorphous silica and largely crystalline hafnia", "design": {"dopant": "Ti", "codopant": "C", "share": 25}, "added_cations_1e14_per_cm2": {"C": 1.81, "Ti": 5.44}, "method": "Learned potentials made this structure. NEP89 quenched the two films, and PET-MAD relaxed them, and then, with every mass set to 25 u, melted the middle of the stack at 5000 K, held it at 3200 K for 4.5 ps, cooled it to 1400 K in 9 ps and then to 100 K, and relaxed it. r²SCAN at 500 eV (PAW, Γ point, dipole correction) then relaxed it for up to 12 steps, towards 0.12 eV/Å. Atoms tagged 0 stayed where the potentials put them, and those tagged 2 moved as one body. The undoped stacks' and crystalline oxides' values were calculated beforehand in the DFT code, with the same PAW files. A threshold shift is the vacuum step of a blank, which is the same stack with a layer of HfO₂, less this stack's. In trials with C alone, no chain of bonds joined the silica to the hafnia in 12 of 16 cells. The shift of such a cell is that of two separate faces with the oxide between them, and not of a bonded gate stack. About half of the carbon was free CO₂.", "check_against_measurements": "This method missed its check: for six elements, differences between mean shifts were 0.32 V off, where 0.25 was allowed and predicting no change gives 0.44. That supports a large change's direction, and not its size. The other quantities are unchecked. No measured shift was compared for C. Measured with Ti alone, in other stacks: about +0.25 V for 1 nm of its oxide (Maeng et al., Applied Physics Letters 96, 082905, 2010).", "limits": "There is no silicon channel, gate metal or fixed charge, and the layer was put at the interface by hand. The potentials have no explicit long-range electrostatics. PET-MAD's energies favour large dipoles more than r²SCAN's do, so it probably exaggerates differences between layers. The slab's free faces can set its gap. The melt's height is fixed by an assumed volume for each oxide, which the added thickness mostly repeats.", "note": "This is one small glass. Its step scatters from glass to glass by 0.6 to 1.2 V, depending on the layer, so only the mean of many is a prediction. A state's shares are as the DFT code divides it among the atoms, and another division would give other shares.", "zero_of_the_shifts": "The blank only adds HfO₂ to HfO₂, which should shift nothing, yet its vacuum step lies 0.26 ± 0.05 V from that of the stack with no layer, for an unknown cause. So the zero of these shifts is unsure by about that much, and those from the blank were mostly more negative than the measured ones. This layer's mean shift is negative from the blank and positive from the stack with no layer, so the calculation doesn't show which way it moves a threshold.", "threshold_shift_of_all_cells_V": {"mean": -0.143, "standard_error": 0.059, "cells": 124, "mean_from_the_stack_with_no_layer": 0.131}, "r2SCAN": {"vacuum_step_hafnia_less_silica_eV": -2.25, "slab_gap_eV": 2.971, "highest_filled_state_shares": {"O": 0.93, "Si": 0.0, "Hf": 0.02, "Ti": 0.01, "C": 0.04}, "lowest_empty_state_shares": {"O": 0.22, "Si": 0.0, "Hf": 0.05, "Ti": 0.73, "C": 0.0}, "threshold_shift_V": 1.196, "largest_force_left_eV_per_angstrom": 0.303, "dopants": {"C": {"effective_coordination_number": 2.37, "oxygen_bond_angstrom": 1.218, "share_of_its_oxygens_on_Si": 0.0, "share_of_its_oxygens_on_Hf": 0.4}, "Ti": {"effective_coordination_number": 4.43, "oxygen_bond_angstrom": 1.874, "share_of_its_oxygens_on_Si": 0.22, "share_of_its_oxygens_on_Hf": 0.74}}, "Si_O_Si_bridges": 44, "oxygens_on_one_Si": 8, "O_O_bonds": 0}, "structure_from_the_learned_potentials": {"cell_angstrom": [10.5, 10.5, 29.0], "elements": "O Si O O O Si Si Si Si O O Si O O Si O O Si O O O Si O O O O O Si Si Si O O O O O Si O Si O Si O O O Si Si O O O Si Si O O Si O Si O O O O O O Si O O Si O O O O O O Si Hf O O Hf O Hf O Hf O O Hf O Hf O O O O O Hf Hf Hf O O Hf O O O Hf O Hf O Hf O O O O Hf Hf Hf Hf O Hf O O O Hf O O O O O Hf O Hf O O O O Hf O O O O Hf O O O O O Hf O O O Ti O O O Ti C O O O O O O O Ti Ti O C O Ti Ti O O O", "tags": "000101101000011110101101111000110100010111000001100111101000011001010111222211211122221111112221221122221111221112222112212122111112211121222211111111111111111111111111", "positions_angstrom": [[9.705, 2.914, 5.166], [5.353, 4.503, 6.576], [2.316, 9.972, 5.69], [5.636, 3.862, 10.551], [0.91, 6.389, 7.506], [8.692, 6.23, 12.03], [5.882, 0.255, 11.332], [0.956, 6.766, 5.907], [1.102, 6.828, 11.514], [6.154, 0.969, 7.772], [7.594, 1.298, 5.604], [10.492, 2.656, 8.316], [0.578, 3.699, 7.22], [7.903, 8.66, 9.937], [4.433, 2.713, 10.683], [1.326, 7.123, 9.911], [1.816, 10.145, 10.465], [9.18, 1.547, 5.942], [5.231, 10.105, 9.989], [6.654, 5.392, 6.197], [0.511, 1.533, 17.891], [1.76, 9.691, 12.093], [1.204, 1.643, 8.694], [4.408, 8.836, 18.265], [7.352, 7.155, 12.279], [7.416, 0.622, 10.856], [8.494, 4.97, 13.035], [7.882, 5.614, 7.202], [3.874, 9.891, 6.227], [2.011, 6.292, 8.692], [10.136, 6.978, 12.236], [6.27, 6.358, 9.728], [5.508, 2.968, 6.059], [1.384, 5.206, 11.604], [10.183, 0.298, 5.593], [0.75, 9.684, 6.156], [4.953, 0.424, 5.524], [7.713, 7.116, 9.5], [9.308, 1.839, 7.541], [1.648, 4.069, 10.445], [9.839, 10.458, 9.942], [2.896, 3.157, 11.054], [0.666, 5.363, 5.084], [6.073, 1.426, 6.206], [3.725, 6.947, 6.389], [9.153, 5.271, 6.358], [5.13, 4.514, 8.197], [2.354, 4.81, 9.188], [7.518, 0.691, 16.031], [10.303, 4.247, 5.899], [4.221, 5.457, 5.932], [0.194, 3.488, 9.816], [0.843, 0.077, 9.209], [8.487, 9.429, 12.352], [6.226, 4.774, 9.327], [3.804, 10.355, 7.791], [6.682, 9.89, 16.661], [2.442, 7.147, 5.453], [4.506, 8.368, 6.152], [0.769, 9.697, 7.789], [0.193, 8.203, 5.69], [7.132, 8.619, 12.918], [5.894, 9.554, 12.426], [7.91, 7.113, 7.853], [4.909, 0.551, 8.741], [1.98, 8.048, 12.165], [7.689, 4.542, 8.424], [4.306, 1.952, 9.266], [3.37, 6.848, 7.986], [2.706, 0.015, 13.132], [8.69, 6.128, 10.384], [8.531, 9.939, 10.729], [0.954, 6.592, 23.478], [0.946, 2.59, 21.91], [0.954, 5.116, 22.094], [4.452, 1.338, 23.49], [9.778, 1.301, 20.028], [2.631, 0.991, 14.925], [2.704, 5.442, 23.91], [0.965, 2.536, 19.643], [6.537, 1.916, 16.298], [6.255, 8.971, 20.116], [6.202, 4.002, 22.384], [6.204, 0.19, 23.916], [0.95, 1.335, 23.49], [7.95, 10.369, 22.096], [6.191, 3.564, 20.25], [2.568, 1.246, 19.579], [2.765, 8.98, 20.247], [9.568, 8.769, 15.392], [2.413, 5.427, 18.014], [6.247, 4.995, 18.634], [7.953, 6.591, 23.48], [4.449, 7.839, 21.902], [0.952, 10.37, 22.088], [9.654, 5.195, 18.587], [2.701, 2.632, 23.864], [7.947, 2.592, 21.904], [9.658, 9.046, 20.256], [9.736, 10.409, 18.555], [6.205, 7.882, 23.858], [7.952, 1.34, 23.488], [4.453, 10.367, 22.101], [2.702, 4.0, 22.388], [8.676, 6.125, 15.65], [5.024, 3.324, 18.049], [0.873, 4.055, 18.22], [8.352, 8.81, 18.125], [6.202, 9.253, 22.386], [9.701, 9.256, 22.374], [4.296, 2.479, 19.742], [8.0, 7.918, 16.202], [8.1, 0.542, 14.519], [4.453, 6.586, 23.485], [2.696, 7.884, 23.855], [9.695, 2.636, 23.866], [7.948, 7.841, 21.895], [0.926, 7.825, 19.742], [2.741, 3.733, 20.118], [9.703, 5.447, 23.908], [4.452, 5.115, 22.095], [7.831, 6.342, 18.102], [9.703, 7.887, 23.845], [4.38, 7.487, 19.784], [4.449, 2.588, 21.905], [2.701, 9.253, 22.38], [8.027, 3.829, 18.362], [9.319, 3.379, 15.589], [0.412, 0.591, 15.021], [2.54, 6.53, 19.779], [7.962, 7.646, 19.789], [9.704, 0.192, 23.906], [6.202, 5.44, 23.908], [9.75, 3.826, 20.227], [4.462, 5.941, 18.37], [8.082, 2.477, 19.841], [2.698, 0.19, 23.909], [5.608, 7.259, 16.244], [7.952, 5.119, 22.093], [0.954, 7.841, 21.891], [6.199, 2.633, 23.859], [9.7, 4.004, 22.389], [3.503, 4.334, 16.437], [4.78, 0.695, 18.875], [8.899, 0.839, 16.907], [5.2, 3.143, 16.055], [7.392, 0.752, 19.123], [1.044, 9.43, 18.446], [5.06, 1.601, 11.731], [2.951, 10.168, 18.468], [3.212, 5.295, 15.531], [4.258, 2.103, 14.937], [0.275, 10.004, 12.652], [6.24, 6.403, 20.102], [3.647, 5.311, 14.408], [1.614, 2.623, 15.535], [2.904, 0.14, 16.751], [0.652, 6.58, 18.086], [0.039, 2.085, 16.137], [6.122, 10.051, 18.526], [9.634, 6.494, 20.084], [4.841, 7.903, 15.639], [6.444, 4.423, 15.564], [9.668, 10.054, 14.121], [8.19, 4.618, 14.869], [7.094, 8.41, 14.486], [4.091, 8.551, 15.062], [2.455, 6.212, 16.122]]}, "structure_after_r2SCAN": {"cell_angstrom": [10.5, 10.5, 29.0], "elements": "O Si O O O Si Si Si Si O O Si O O Si O O Si O O O Si O O O O O Si Si Si O O O O O Si O Si O Si O O O Si Si O O O Si Si O O Si O Si O O O O O O Si O O Si O O O O O O Si Hf O O Hf O Hf O Hf O O Hf O Hf O O O O O Hf Hf Hf O O Hf O O O Hf O Hf O Hf O O O O Hf Hf Hf Hf O Hf O O O Hf O O O O O Hf O Hf O O O O Hf O O O O Hf O O O O O Hf O O O Ti O O O Ti C O O O O O O O Ti Ti O C O Ti Ti O O O", "tags": "000101101000011110101101111000110100010111000001100111101000011001010111222211211122221111112221221122221111221112222112212122111112211121222211111111111111111111111111", "positions_angstrom": [[9.705, 2.914, 5.166], [5.353, 4.503, 6.576], [2.316, 9.972, 5.69], [5.638, 3.91, 10.544], [0.91, 6.389, 7.506], [8.833, 6.389, 11.924], [5.982, 0.349, 11.273], [0.956, 6.766, 5.907], [1.227, 6.868, 11.493], [6.154, 0.969, 7.772], [7.594, 1.298, 5.604], [10.492, 2.656, 8.316], [0.578, 3.699, 7.22], [7.889, 8.764, 9.801], [4.46, 2.751, 10.657], [1.357, 7.148, 9.892], [2.014, 10.095, 10.269], [9.18, 1.547, 5.942], [5.246, 10.133, 10.01], [6.654, 5.392, 6.197], [1.027, 1.942, 17.404], [2.067, 9.68, 11.881], [1.204, 1.643, 8.694], [4.868, 9.272, 17.801], [7.492, 7.302, 12.186], [7.472, 0.727, 10.685], [8.621, 5.118, 12.912], [7.882, 5.614, 7.202], [3.874, 9.891, 6.227], [2.011, 6.292, 8.692], [10.274, 7.101, 12.208], [6.331, 6.374, 9.755], [5.508, 2.968, 6.059], [1.431, 5.234, 11.595], [10.183, 0.298, 5.593], [0.75, 9.684, 6.156], [4.953, 0.424, 5.524], [7.732, 7.187, 9.468], [9.308, 1.839, 7.541], [1.659, 4.072, 10.443], [9.936, 10.534, 9.86], [2.914, 3.162, 11.06], [0.666, 5.363, 5.084], [6.073, 1.426, 6.206], [3.725, 6.947, 6.389], [9.153, 5.271, 6.358], [5.13, 4.514, 8.197], [2.353, 4.808, 9.182], [7.977, 1.159, 15.552], [10.303, 4.247, 5.899], [4.221, 5.457, 5.932], [0.2, 3.486, 9.827], [0.928, 0.082, 9.151], [8.732, 9.548, 12.108], [6.238, 4.8, 9.315], [3.804, 10.355, 7.791], [7.033, 10.494, 16.242], [2.442, 7.147, 5.453], [4.506, 8.368, 6.152], [0.769, 9.697, 7.789], [0.193, 8.203, 5.69], [7.427, 8.8, 12.772], [6.136, 9.71, 12.42], [7.91, 7.113, 7.853], [4.909, 0.551, 8.741], [2.209, 8.042, 12.079], [7.689, 4.542, 8.424], [4.313, 1.96, 9.263], [3.37, 6.848, 7.986], [3.062, 0.051, 12.819], [8.821, 6.278, 10.298], [8.583, 10.044, 10.536], [1.444, 7.082, 22.956], [1.436, 3.08, 21.388], [1.444, 5.606, 21.572], [4.942, 1.828, 22.968], [10.234, 1.782, 19.498], [3.091, 1.285, 14.462], [3.194, 5.932, 23.388], [1.43, 3.003, 19.127], [7.129, 2.521, 15.609], [6.735, 9.437, 19.657], [6.692, 4.492, 21.862], [6.694, 0.68, 23.394], [1.441, 1.825, 22.968], [8.44, 10.859, 21.574], [6.659, 4.058, 19.689], [3.02, 1.714, 19.123], [3.241, 9.453, 19.747], [10.179, 9.083, 15.197], [2.868, 5.871, 17.516], [6.715, 5.42, 17.949], [8.443, 7.081, 22.958], [4.939, 8.329, 21.38], [1.442, 10.86, 21.566], [10.15, 5.656, 18.047], [3.191, 3.122, 23.342], [8.438, 3.082, 21.382], [10.144, 9.528, 19.754], [10.218, 10.851, 18.068], [6.695, 8.371, 23.336], [8.442, 1.83, 22.966], [4.943, 10.856, 21.579], [3.192, 4.49, 21.866], [9.428, 6.323, 15.44], [5.47, 3.664, 17.517], [1.346, 4.488, 17.678], [8.748, 9.295, 17.685], [6.692, 9.743, 21.864], [10.191, 9.746, 21.852], [4.76, 2.927, 19.258], [8.652, 8.136, 15.915], [8.538, 0.818, 14.072], [4.943, 7.076, 22.963], [3.186, 8.374, 23.333], [10.185, 3.126, 23.344], [8.438, 8.331, 21.373], [1.391, 8.276, 19.23], [3.219, 4.208, 19.586], [10.193, 5.937, 23.386], [4.942, 5.605, 21.573], [8.365, 6.799, 17.637], [10.193, 8.377, 23.323], [4.864, 7.904, 19.283], [4.939, 3.078, 21.383], [3.191, 9.742, 21.858], [8.54, 4.276, 17.818], [9.768, 3.644, 15.179], [0.904, 0.899, 14.613], [3.001, 7.0, 19.283], [8.421, 8.086, 19.315], [10.194, 0.682, 23.384], [6.693, 5.93, 23.386], [10.238, 4.313, 19.709], [4.881, 6.301, 17.918], [8.543, 2.971, 19.32], [3.188, 0.68, 23.387], [6.242, 7.704, 16.157], [8.442, 5.609, 21.571], [1.445, 8.331, 21.37], [6.689, 3.123, 23.337], [10.19, 4.494, 21.867], [3.917, 4.745, 15.944], [5.192, 1.129, 18.422], [9.356, 1.246, 16.437], [5.593, 3.567, 15.611], [7.784, 1.278, 18.654], [1.511, 9.872, 17.95], [5.149, 1.674, 11.702], [3.428, 10.617, 18.026], [3.716, 5.744, 15.046], [4.703, 2.453, 14.523], [0.586, 10.06, 12.396], [6.72, 6.863, 19.486], [4.216, 5.734, 13.943], [2.1, 2.963, 14.963], [3.365, 0.546, 16.288], [1.134, 7.045, 17.563], [0.569, 2.441, 15.659], [6.577, 10.518, 18.063], [10.133, 6.97, 19.565], [5.476, 8.319, 15.508], [6.863, 5.09, 15.681], [10.106, 10.305, 13.867], [8.577, 4.904, 14.748], [7.641, 8.635, 14.326], [4.733, 8.892, 14.853], [2.981, 6.677, 15.618]]}, "run_times": ["melt and quench of 2 cells with the learned potential PET-MAD, 64 runs (168 atoms): 2,254 to 6,858 s each on 4 vCPUs (AMD EPYC, Intel Xeon).", "r²SCAN relaxation, 124 runs (168 atoms): 97 to 1,110 s each on 16 vCPUs (AMD EPYC, Intel Xeon).", "HSE06 single point, 4 runs (168 atoms): 434 to 783 s each on 16 vCPUs (AMD EPYC, Intel Xeon)."]}